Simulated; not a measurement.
{"formula": "AgGaSn", "space_group": "Imm2", "property": "optical response and colour of a metal", "method": {"name": "r²SCAN", "program": "dft", "known_error": "In our tests on 21 metals, its reflectance near 633 nm missed the measured one by 4 percentage points in the median, but by 19 to 28 in copper, TiN and AuAl₂, and in an earlier test by 38 in VN."}, "notes": ["The spectrum is that of independent particles, without local fields or spin–orbit coupling. The free electrons' damping isn't calculated, but taken as 0.1 eV. The transitions between bands are smeared by 0.1 eV, and their lifetimes, which would smooth peaks and dips, are left out.", "A reflectance is a flat surface's at normal incidence, and the colour is that of its mirror reflection in daylight. They and ε are means over polarisations. The film is free-standing and has that mean ε, and the sunlight is AM1.5G. The sphere is far smaller than the wavelength, and a value for a range is a mean over photon energy. The dip is the lowest clear local minimum from 390 to 750 nm, and its place is only rough.", "r²SCAN puts the filled d bands of Ag too high, so any transitions from them begin too low, in a true metal by some tenths of an eV.", "The lowest plasmon is taken as the first energy at which ε₁ rises through zero with an ε₂ under 2, or under 5 if that zero is sharp. The strongest peak of energy loss can lie far higher. Over 8 eV ε₁ often grazes zero, so the plasmon can be many eV wide, and another zero could have counted. Its energy hasn't been tested against measurement.", "The remaining notes are on the crystal's structure and ground state.", "r²SCAN puts grey tin, the reference for Sn, about 0.1 eV per atom too far below white tin, the metal (against the real difference in Mehl et al., arXiv:2010.07168). So a metal's formation energy can be about 0.1 eV too high for each Sn atom, as our fit to measured intermetallics also finds, with a wide scatter. That changes its energy above the hull only where elemental Sn is a competing phase."], "structure": {"cell": {"a": 4.449, "b": 12.093, "c": 4.85}, "sites": [["Ag", "2a", 0, 0, 0], ["Ag", "2b", 0, 0.5, 0.1516], ["Ga", "4d", 0, 0.127, 0.5121], ["Sn", "4d", 0, 0.3483, 0.6445]], "relaxed_in": "r²SCAN", "starting_structure": "a calculated one from the Alexandria database"}, "values": {"unscreened_plasma_energy_of_free_electrons_eV": 5.74, "least_unscreened_plasma_energy_over_polarisations_eV": 5.3, "polarisation_of_plasmon_and_onset": "along a", "lowest_plasmon_eV": 13.09, "interband_onset_eV": null, "reflectance_percent": {"450 nm": 67, "550 nm": 69, "633 nm": 69, "650 nm": 69}, "permittivity_at_633_nm": {"ε1": -14, "ε2": 27}, "dip_in_reflectance": {"wavelength_nm": 420, "reflectance_percent": 65}, "interband_ε2": {"0.5 eV": 95, "0.75 eV": 54, "1 eV": 43, "1.25 eV": 53, "1.5 eV": 38, "2 eV": 26, "3 eV": 15, "5 eV": 3.9}, "plasmonic_quality_−ε1/ε2_at_633_nm": 0.51, "colour_CIELAB": {"L*": 87, "a*": -1, "b*": 2, "C*": 2}, "sunlight_absorbed_by_an_opaque_piece_percent": 28, "daylight_through_a_10_nm_film_percent": 17, "width_of_hyperbolic_range_eV": 0.0, "absorption_of_a_small_sphere_in_water_um2_per_um3": {"400 to 700 nm": 12, "700 to 1350 nm": 3.0}, "mean_interband_ε2_from_800_to_2500_nm": 53}, "ground_state": {"method": "r²SCAN", "program": "dft", "energy_above_hull_meV_per_atom": 98, "magnetic_order": "none"}, "notes_on_the_results": {"notes": ["The free electrons' plasma energy is 5.74 eV (6.5 along a, 5.3 along b and 5.4 along c). The plasmon is given for light polarised along a, where the crystal conducts best. With the transitions between bands, the lowest plasmon lies at 13.09 eV, where that polarisation's ε₁ rises through zero and ε₂, with the free electrons' part, is 0.57.", "For light polarised along a, the ε₂ of the transitions between bands is already over 1 at 0.3 eV, the lowest energy that is looked at, so no onset is given. A clear window, in which it stays under 1 just above the plasmon, is looked for only where the plasmon lies under 5 eV.", "At 633 nm, by axis, ε is −16 + 21i along a, −21 + 32i along b and −3.3 + 27i along c. Depending on the polarisation, it reflects 72% along a, 74% along b and 61% along c, a contrast of 13 points.", "The absorption of a small sphere of it in water has no strong, clear peak between 0.5 and 5 eV, but rises to 123 μm² per μm³ by 5 eV. The sphere's plasmon needs ε₁ near −3.5 and a small ε₂.", "From 1.00 eV to 1.24 eV, ε₁ is negative for one polarisation and positive for another. But to count as hyperbolic it has to be larger in size than ε₂ in both, and no such range is 0.05 eV wide. Within that stretch it comes nearest at 1.12 eV, where ε is −31 + 43i along a, 0.13 + 66i along b and 5.0 + 42i along c."]}, "run_times": {"this_property": ["r²SCAN single point with independent-particle optics (6 atoms, 480 k-points, 240-point k-mesh for the optics, 85 bands, k·p interpolation between the k-points): 95 s on 4 vCPUs (Intel Xeon)."]}}